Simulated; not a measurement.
{"formula": "La8CoAg2", "space_group": "C2/m", "property": "relaxed structure and formation energy", "method": {"name": "r²SCAN", "program": "dft", "known_error": "On magnetic metals in our tests, it missed measured formation enthalpies by 0.08 eV per atom and volumes by 2% on average. Its competing phases and elements may have used any of our builds. Put on one zero, their energies agreed within 0.13 meV per atom in nine of ten, but about one magnetic run in fifty ended in another state."}, "notes": ["A learned potential took the relaxation's first steps, and DFT finished it. No distortion of lower symmetry was looked for, except any that an order of spins or orbitals brings, so the crystal may be unstable against one.", "The hull is built from a list of measured and predicted phases of these elements, in the same method. Most of those were relaxed by a learned potential and then loosely by DFT, which in a few left the potential's cell as it was.", "In our tests the cohesive energies of 22 transition metals missed by 0.4 eV per atom on average, and a compound carries its elements' errors in proportion.", "The states at the Fermi level are averaged over about 0.1 eV.", "A label such as La1 counts that element's sites, in the structure's order.", "The formation energy is relative to double hcp La, ferromagnetic fcc Co (lower in r²SCAN than its usual form) and fcc Ag.", "Our list of phases has no other structure of this formula, so none was compared.", "r²SCAN puts the magnetic metals Cr, Fe and Co too low in energy beside many of their compounds, so one that has been made can seem unstable, most of all where that element is among its competing phases. In our tests, the formation energies of CoSb, Co₂P, Zr₂Co, HfCo₂, FeGe, FeSi and Cr₃Si lay about 0.1 to 0.2 eV per atom above measured ones, but those of Pt's alloys with Cr or Fe (CrPt₃, FePt, FePt₃ and Fe₃Pt) lay about as far below.", "r²SCAN can give a metal moments that are too large, or that the real one lacks, and can choose the wrong order."], "caution": "Some of these results are doubtful; see the notes after them.", "structure": {"cell": {"a": 19.376, "b": 3.973, "c": 9.399, "beta": 93.49}, "sites": [["La", "4i", 0.0893, 0, 0.5119], ["La", "4i", 0.1529, 0, 0.0029], ["La", "4i", 0.2793, 0, 0.6642], ["La", "4i", 0.4932, 0, 0.8071], ["Co", "2a", 0, 0, 0], ["Ag", "4i", 0.3355, 0, 0.2619]], "relaxed_in": "r²SCAN", "before_relaxation": {"source": "a calculated one from the Alexandria database", "space_group": "C2/m", "cell": {"a": 19.023, "b": 3.966, "c": 9.377, "beta": 95.55}, "sites": [["La", "4i", 0.0899, 0, 0.5158], ["La", "4i", 0.1518, 0, 0.0091], ["La", "4i", 0.2854, 0, 0.6556], ["La", "4i", 0.494, 0, 0.7992], ["Co", "2a", 0, 0, 0], ["Ag", "4i", 0.3297, 0, 0.2524]]}}, "values": {"formation_energy_eV_per_atom": -0.071, "energy_above_hull_meV_per_atom": 50, "cohesive_energy_eV_per_atom": 3.88, "band_gap_eV": 0.0, "states_at_fermi_level_per_eV_per_atom": 0.97, "unenhanced_sommerfeld_coefficient_mJ_per_K2_per_mol_of_atoms": 2.28, "density_g_per_cm3": 6.37, "volume_Å3_per_atom": 32.83, "magnetic_order": "antiferromagnetic", "kind_of_order_is_decided_in_this_method": false, "net_moment_μB_per_formula_unit": 0.0, "dimensions_of_bonding": 3, "is_polar": false, "nearest_neighbours_Å": {"La–Co": 2.69, "La–Ag": 3.09}, "neighbours": {"La1": "2 Ag at 3.20 Å and 10 La at 3.45 to 3.97 Å [distorted cuboctahedron]", "La2": "1 Co at 2.96 Å, 2 Ag at 3.20 Å and 9 La at 3.87 to 4.13 Å", "La3": "2 Ag at 3.09 Å (80° apart) and 9 La at 3.70 to 3.97 Å", "La4": "2 Co at 2.69 Å (95° apart), 1 Ag at 3.42 Å and 11 La at 3.62 to 4.03 Å", "Co": "6 La (4 at 2.69 and 2 at 2.96 Å) [octahedron, uneven bonds, angles 85 to 95°]", "Ag": "7 La (2 at 3.09, 4 at 3.20 and 1 at 3.42 Å)"}, "shortest_distances_of_other_pairs_Å": {"Co–Co": 3.97, "Ag–Ag": 3.97}, "lowest_mixture_of_other_formulas": [{"formula": "La2Ag", "space_group": "Pnma", "share_of_atoms": 0.545, "formation_energy_eV_per_atom": -0.181, "structure_is_by_analogy": true}, {"formula": "La4Co", "space_group": "I4_1/amd", "share_of_atoms": 0.455, "formation_energy_eV_per_atom": -0.05, "structure_is_from": "Alexandria"}], "energy_above_that_mixture_meV_per_atom": 50}, "notes_on_the_results": {"notes": ["The magnetic order is undecided, since the lowest states are too close to rank with confidence."]}, "run_times": {"relaxation_and_ground_state": ["The learned potential PET-OMat, first guess at the structure, which DFT may not use (11 atoms): 8 s on 4 vCPUs (AMD EPYC).", "r²SCAN single point, 2 runs (11 atoms): 24 s (108 k-points, light settings) and 35 s (24 k-points, spin-polarised) on 4 vCPUs (AMD EPYC).", "r²SCAN single point, 21 runs (spin-polarised): from 16 s (11 atoms, 120 k-points, light settings) to 5.3 min (22 atoms, 60 k-points, light settings) on 16 vCPUs (AMD EPYC), summing to 31 min.", "r²SCAN relaxation, 2 runs (spin-polarised, 6 steps): 68 s (11 atoms, 120 k-points) and 1.7 min (22 atoms, 80 k-points) on 16 vCPUs (AMD EPYC).", "r²SCAN single point with band energies (22 atoms, 135 k-points, bands at 96 k-points, spin-polarised): 3.5 min on 16 vCPUs (AMD EPYC).", "Together these used 9.9 vCPU-hours."]}}